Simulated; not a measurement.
{"formula": "NbNi4P16", "space_group": "C2/c", "property": "surface energy and work function", "of": {"face": "(1 1 0)", "termination": "NiP2, with 2 P at 0.55 Å beneath it as cut"}, "method": {"name": "r²SCAN on a slab", "program": "dft", "known_error": "In our r²SCAN tests, work functions were 0.2 eV too low on average and up to 0.7 (37 faces of 16 crystals), and five elements' mean surface energies within 21% of measurement; compounds' are untested."}, "notes": ["The slab has no spin, so any moment that Ni would take up at the face is left out.", "The surface stress is rough: in our test on one face of a metal, it went from 0.8 to 1.9 N/m with the mesh and the thickness.", "The cut parts a slightly buckled plane of atoms, and a face that ends in the whole plane can have very different values.", "The cut breaks 8.8 Ni–P (2.26 to 2.40 Å), 3.5 P–P (2.23 to 2.24 Å) and 1.8 Nb–P (2.57 Å) bonds per nm², for the two new faces together.", "The slab is bare and stoichiometric. A learned potential (PET-OMat) chose its cut and starting positions, from which r²SCAN relaxed it. A reconstruction may have been missed, and no other thickness was tried."], "structure": {"cell": {"a": 19.727, "b": 5.71, "c": 11.197, "beta": 100.72}, "sites": [["Nb", "4e", 0, 0.1056, 0.25], ["Ni", "8f", 0.1073, 0.4048, 0.5739], ["Ni", "8f", 0.2494, 0.0555, 0.1291], ["P", "8f", 0.0034, 0.2441, 0.6043], ["P", "8f", 0.0638, 0.2219, 0.0797], ["P", "8f", 0.0633, 0.4512, 0.3693], ["P", "8f", 0.1234, 0.0021, 0.8397], ["P", "8f", 0.1423, 0.0369, 0.5421], ["P", "8f", 0.142, 0.3691, 0.7814], ["P", "8f", 0.2126, 0.4362, 0.0535], ["P", "8f", 0.2225, 0.1629, 0.3132]], "relaxed_in": "r²SCAN", "starting_structure": "a calculated one from the Materials Project", "slab": {"atoms": 84, "thickness_A": 11.0, "surface_cell": {"a": 10.27, "b": 11.2, "gamma": 100.3}}}, "values": {"surface_energy_J_per_m2": 0.84, "work_function_eV": 5.13, "tensile_surface_stress_averaged_over_directions_N_per_m": 1.0, "outer_atoms_move_out_from_slab_middle_A": {"P": {"least": -0.39, "greatest": -0.08}, "Ni": -0.49}}, "ground_state": {"method": "r²SCAN", "program": "dft", "energy_above_hull_meV_per_atom": 2, "magnetic_order": "none"}, "run_times": {"this_property": ["The learned potential PET-OMat, first guess at the structure, which DFT may not use (42 atoms): 13 s on 4 vCPUs (AMD EPYC).", "The learned potential PET-OMat, screening and relaxations of candidate slabs, 5 runs: from 72 s (at most 112 atoms, 1 face) to 4.8 min (at most 200 atoms, 6 faces) on 16 vCPUs, summing to 12 min.", "r²SCAN relaxation in a fixed cell, 4 runs (cell with vacuum, 6 steps): from 1.8 min (42 atoms, 28 k-points) to 5.0 min (84 atoms, 28 k-points) on 16 vCPUs, summing to 11 min.", "r²SCAN single point, 8 runs: from 59 s to 3.0 min (both of those: 42 atoms, 360 k-points) on 16 vCPUs, summing to 17 min.", "Together these used 11 vCPU-hours.", "These runs were for 4 cuts of its faces together."]}}